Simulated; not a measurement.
{"material": "amorphous Sb₄₃Ge₂₄Se₂₆Te₇", "family": "selector and phase-change alloys", "design": {"base": "Sb", "second": "Ge", "second_percent": 24, "third": "Te", "third_percent": 7, "fourth": "Se", "fourth_percent": 26}, "nominal_atomic_percent": {"Ge": 24.0, "Sb": 43.0, "Se": 26.0, "Te": 7.0}, "method": "One cell of this glass, which learned potentials quenched from the melt and DFT then relaxed. One cell's values scatter about the glass's. The melts were cooled under a load, which was chosen to bring six trial glasses near their measured densities. So fast a quench leaves more disorder than a real glass has, and the composition may really crystallise or unmix. VASP then calculated the cells in r²SCAN+rVV10 at one k-point, without spin. A cell counts as relaxed if no force is over 0.15 eV/Å. A learned potential proposes how the ions follow a strain or a field, and directions in which it slides are pinned. That can leave one cell's modulus a fifth too high. The moduli are Voigt's averages, an upper bound. Neighbours are counted within 0.4 Å of the sum of their covalent radii but not across four-membered rings, and their means are over the atoms. The mean bond length averages each kind of bond's median. The formation energy is from the elements' crystals and molecules, whose runs had their own cutoff and k-meshes, with no correction. The electrons' responses are plain r²SCAN's. The spectrum is of independent electrons on a finer mesh, with the empty bands raised by HSE06's shift. Tauc's line is fitted where α is 100,000 to 400,000 per cm. The index is at 1550 nm, from that spectrum alone. The index leaves out the defects' absorption, below the Tauc gap or under 0.25 eV in r²SCAN. A nearly gapless cell's index can be a fifth from the others'.", "check_against_measurements": {"summary": "Against measurements on chalcogenide films and glasses, this method's mean error, and its root-mean-square error in a change, were: density 3% low and 4% (32 cases, and 1 with no value); Young's modulus 14% low and 20% (32 cases); index 7% high and 11% (18 cases); dielectric constant κ 4% high and 24% (8 cases, and 2 with no value); Tauc gap 22% low and 29% (27 cases). Over amorphous materials of all sorts, they were 1% high and 2% for 50 bond lengths, and 1% high and 13% for 53 coordination numbers. Between like materials the Tauc gap did no better than predicting no change. There were too few cases to judge dielectric constant κ. No formation energy or thermal conductivity was compared.", "properties": {"density": {"bar": "met", "least_change_taken_as_resolved": "10%"}, "Young's modulus": {"bar": "missed, with an error in a change of 20%, against a bar of 13% and 44% for predicting no change", "least_change_taken_as_resolved": "22%"}, "refractive index": {"bar": "missed, with an error in a change of 11%, against a bar of 3.5% and 22% for predicting no change", "least_change_taken_as_resolved": "13%"}, "mean bond length": {"bar": "missed, with an error in a change of 2.7% among films, against a bar of 2% and 22% for predicting no change", "least_change_taken_as_resolved": "4%"}, "mean coordination number": {"bar": "missed, with an error in a change of 13% (15% among films), against a bar of 10% and 69% for predicting no change", "least_change_taken_as_resolved": "17%"}}, "failed": {"Tauc gap, between like materials": "an error in a change of 29%, against a bar of 9% and 24% for predicting no change"}}, "atoms_in_the_cell": {"Ge": 24, "Sb": 42, "Se": 26, "Te": 7}, "density_g_per_cm3": 5.533, "youngs_modulus_gpa": 27.954, "mean_coordination": 3.111, "mean_bond_length_angstrom": 2.7, "formation_energy_ev_per_atom": 0.002, "refractive_index": 4.87, "bulk_modulus_gpa": 22.579, "shear_modulus_gpa": 10.804, "hse06_gap_between_levels_at_gamma_ev": 0.34, "failures": ["It gave no response to a field. Its gap in r²SCAN is under 0.25 eV, which is too narrow for a finite field."], "structure_from_the_learned_potential": {"cubic_cell_side_angstrom": 14.274, "positions_angstrom": {"Ge": [[11.927, 6.032, 3.36], [0.345, 8.185, 4.376], [7.408, 0.955, 3.568], [5.046, 11.567, 3.103], [4.37, 8.199, 13.537], [10.582, 9.757, 13.184], [4.874, 4.686, 2.09], [9.087, 7.312, 1.577], [5.221, 2.793, 8.528], [3.673, 12.303, 12.205], [4.759, 6.316, 7.593], [5.719, 1.177, 5.271], [10.504, 11.437, 10.409], [1.741, 7.905, 8.927], [14.017, 11.32, 12.468], [6.683, 8.992, 13.094], [6.221, 1.94, 10.596], [2.803, 0.464, 10.059], [7.184, 12.89, 2.817], [5.607, 9.134, 2.789], [1.206, 3.632, 3.297], [1.302, 13.143, 12.987], [13.586, 13.961, 9.615], [9.742, 5.327, 6.61]], "Sb": [[13.799, 3.879, 9.041], [9.115, 11.263, 3.926], [0.04, 1.363, 4.075], [9.82, 1.575, 4.495], [6.376, 3.58, 6.253], [1.702, 6.185, 6.893], [2.891, 11.972, 4.566], [5.807, 5.875, 10.949], [12.091, 1.926, 12.67], [13.364, 7.646, 6.714], [2.939, 8.15, 5.117], [11.79, 12.129, 2.847], [0.617, 10.018, 7.754], [6.206, 7.394, 4.732], [9.535, 13.221, 5.992], [12.829, 1.494, 1.584], [13.386, 4.33, 13.512], [0.535, 13.372, 1.264], [7.42, 1.763, 1.079], [1.096, 4.349, 11.432], [3.087, 0.501, 1.516], [3.204, 0.634, 4.491], [1.646, 10.764, 1.836], [7.6, 8.761, 8.456], [8.898, 11.441, 8.312], [9.131, 11.992, 12.708], [0.396, 7.149, 11.062], [6.568, 9.907, 6.041], [3.705, 10.37, 6.847], [10.769, 8.993, 5.295], [0.682, 9.19, 13.748], [11.283, 2.84, 10.063], [11.489, 7.716, 0.449], [9.072, 6.918, 4.241], [12.422, 6.365, 9.475], [12.645, 1.28, 6.373], [7.438, 5.569, 0.496], [13.171, 11.366, 9.907], [9.619, 3.806, 13.807], [11.211, 5.881, 12.476], [6.57, 12.962, 9.006], [0.501, 1.028, 11.576]], "Se": [[8.87, 2.9, 6.797], [8.021, 0.461, 10.2], [2.853, 9.653, 12.336], [10.089, 8.293, 7.704], [6.993, 13.472, 0.49], [13.43, 9.622, 2.911], [4.001, 5.963, 12.954], [3.812, 8.088, 1.569], [3.698, 1.115, 7.905], [3.876, 4.583, 9.344], [10.621, 0.123, 2.096], [4.035, 11.865, 0.971], [7.989, 7.237, 12.276], [0.46, 0.25, 7.614], [2.732, 12.328, 9.865], [1.645, 2.811, 1.094], [6.681, 13.493, 6.367], [7.224, 3.715, 11.769], [6.838, 10.952, 11.794], [10.919, 9.077, 10.919], [4.416, 0.965, 11.837], [5.026, 2.609, 0.695], [7.214, 4.418, 2.979], [11.3, 0.314, 9.337], [7.177, 6.039, 8.175], [12.029, 11.687, 13.759]], "Te": [[7.749, 9.608, 1.185], [3.511, 3.987, 4.454], [10.873, 3.789, 2.155], [12.446, 12.677, 5.597], [4.312, 8.351, 9.409], [12.229, 4.642, 5.658], [0.329, 6.072, 2.626]]}}, "structure_relaxed_by_dft": {"cubic_cell_side_angstrom": 14.329, "positions_angstrom": {"Ge": [[12.057, 5.919, 3.241], [0.405, 8.024, 4.189], [7.438, 0.997, 3.631], [4.919, 11.548, 3.154], [4.344, 8.255, 13.584], [10.6, 9.942, 13.439], [5.063, 4.635, 2.166], [9.121, 7.433, 1.771], [5.276, 2.808, 8.639], [3.618, 12.436, 12.192], [4.998, 6.341, 7.633], [5.784, 1.267, 5.402], [10.492, 11.623, 10.691], [1.816, 7.904, 8.828], [13.999, 11.442, 12.42], [6.663, 9.102, 13.28], [6.139, 1.987, 10.768], [2.661, 0.425, 9.992], [7.079, 12.914, 3.059], [5.494, 9.077, 2.923], [1.322, 3.573, 3.131], [1.235, 13.297, 12.9], [13.505, 14.023, 9.59], [10.04, 5.194, 6.759]], "Sb": [[13.773, 3.889, 8.946], [8.992, 11.194, 4.19], [0.116, 1.306, 3.936], [9.894, 1.434, 4.607], [6.505, 3.699, 6.421], [1.807, 6.041, 6.867], [2.62, 12.037, 4.432], [5.832, 5.972, 10.982], [11.982, 1.967, 12.601], [13.52, 7.47, 6.569], [2.994, 7.924, 4.96], [11.805, 11.996, 2.966], [0.624, 9.99, 7.629], [6.34, 7.397, 4.92], [9.589, 13.182, 6.195], [12.83, 1.468, 1.495], [13.347, 4.368, 13.44], [0.62, 13.468, 1.168], [7.611, 1.615, 1.071], [0.956, 4.549, 11.334], [3.236, 0.492, 1.489], [3.252, 0.662, 4.502], [1.668, 10.82, 1.669], [7.819, 8.91, 8.508], [8.705, 11.619, 8.69], [9.092, 12.168, 12.985], [0.178, 7.351, 10.89], [6.662, 10.009, 6.09], [3.346, 10.303, 6.596], [10.988, 8.944, 5.356], [0.692, 9.259, 13.645], [11.242, 2.915, 9.954], [11.5, 7.798, 0.571], [9.243, 6.804, 4.451], [12.359, 6.4, 9.187], [12.761, 1.277, 6.254], [7.485, 5.686, 0.611], [13.055, 11.372, 9.884], [9.603, 4.01, 13.857], [11.198, 6.077, 12.584], [6.298, 13.152, 9.149], [0.324, 1.123, 11.556]], "Se": [[8.972, 2.849, 6.903], [7.903, 0.446, 10.405], [2.876, 9.671, 12.27], [10.428, 8.973, 7.86], [6.918, 13.422, 0.683], [13.633, 9.653, 2.842], [3.986, 6.026, 12.923], [3.771, 8.008, 1.562], [3.772, 1.148, 7.902], [3.947, 4.65, 9.445], [10.759, 0.022, 2.218], [4.156, 11.702, 0.868], [7.973, 7.28, 12.548], [0.475, 0.317, 7.658], [2.907, 12.317, 9.791], [1.838, 2.736, 0.946], [6.712, 13.568, 6.516], [7.197, 3.806, 11.824], [6.927, 10.999, 11.902], [10.826, 9.204, 11.173], [4.253, 1.018, 11.884], [5.263, 2.604, 0.694], [7.342, 4.354, 3.134], [11.248, 0.398, 9.162], [7.398, 5.971, 8.242], [12.14, 11.828, 13.907]], "Te": [[7.656, 9.676, 1.37], [3.549, 3.917, 4.478], [10.897, 3.742, 2.094], [12.518, 12.59, 5.636], [4.415, 8.443, 9.303], [12.455, 4.488, 5.588], [0.401, 5.924, 2.327]]}}, "run_times": ["melt and quench on a learned NEP in LAMMPS, and an anneal on PET-MAD-S 1.6, 6 runs (99 to 101 atoms): 736 to 940 s each on 4 vCPUs (AMD EPYC, Intel Xeon).", "r²SCAN+rVV10 relaxation in VASP, 6 runs (99 to 101 atoms): 374 to 1,084 s each on 16 vCPUs (AMD EPYC, Intel Xeon).", "r²SCAN response to a field in VASP, 2 runs (99 to 101 atoms): 3,532 to 4,188 s each on 16 vCPUs (AMD EPYC, Intel Xeon).", "r²SCAN+rVV10 elastic constants in VASP, 6 runs (99 to 101 atoms): 609 to 1,404 s each on 16 vCPUs (AMD EPYC, Intel Xeon).", "HSE06 levels in VASP, 4 runs (99 to 101 atoms): 164 to 235 s each on 16 vCPUs (AMD EPYC, Intel Xeon).", "r²SCAN optical spectrum in VASP, 4 runs (99 to 101 atoms): 445 to 721 s each on 16 vCPUs (AMD EPYC).", "r²SCAN response to a field in VASP, with no result, 2 runs: 76 to 139 s each on 16 vCPUs (AMD EPYC, Intel Xeon).", "r²SCAN+rVV10 force constants in VASP (101 atoms): 713 s on 16 vCPUs (AMD EPYC)."]}